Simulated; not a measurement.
{"formula": "BiTeBr", "space_group": "P3m1", "property": "refractive index and optical absorption", "method": {"name": "r²SCAN with spin–orbit coupling, by independent particles, with the shift that would give HSE06's gap without the coupling, and without excitons, local fields or phonons", "program": "dft", "known_error": "In our tests it missed 15 measured gaps of compounds of Tl, Pb or Bi by 0.4 eV on average, mostly too low, and eight refractive indices were 4% too high."}, "notes": ["Each transition is smeared by 0.1 eV, which limits how well an onset is placed.", "Local fields would lower the index and the absorption most for light polarised perpendicular to its layers. In our tests on four layered semiconductors, that index less the one within the layers was 0.2 to 0.6 too high, so a large birefringence may be half the real one, and a small one many times too small or of the wrong sign.", "The remaining notes are on the crystal's structure and ground state.", "The ground state's two gaps alone don't show whether spin–orbit coupling has inverted the bands.", "Without spin–orbit coupling, the gap in r²SCAN+rVV10 of a compound of Pb, Bi or Po can be far wider than the real one, as it is in PbTe and Bi₂Te₃.", "With spin–orbit coupling a gap in r²SCAN+rVV10 is usually too narrow, unless the bands are inverted, so it needn't be nearer the real one than the gap without."], "caution": "Some of these results are doubtful; see the notes after them.", "values": {"refractive_index_at_long_wavelengths": 3.47, "electronic_permittivity": 12.1, "refractive_index_at_589_nm": 3.68, "refractive_index_at_589_nm_by_polarisation": {"across c": 3.76, "along c": 3.58}, "birefringence_at_long_wavelengths": 0.619, "birefringence_at_589_nm": 0.179, "abbe_number": null, "onset_of_direct_absorption_at_1_per_μm_eV": 0.81, "onset_above_band_gap_eV": 0.06, "onset_of_direct_absorption_at_10_per_μm_eV": 1.5, "direct_absorption_at_589_nm_per_μm": 20, "efficiency_of_an_ideal_solar_cell_0.5_μm_thick_by_direct_absorption_percent": 23.0}, "structure": {"cell": {"a": 4.282, "c": 6.624}, "sites": [["Bi", "1a", 0, 0, 0], ["Te", "1b", "1/3", "2/3", 0.2621], ["Br", "1c", "2/3", "1/3", 0.7172]], "relaxed_in": "r²SCAN+rVV10", "starting_structure": "a calculated one from the Materials Project"}, "ground_state": {"method": "r²SCAN+rVV10", "program": "dft", "energy_above_hull_meV_per_atom": 0, "magnetic_order": "none"}, "notes_on_the_results": {"notes": ["Every transition is moved up by 0.25 eV, which without the coupling would make the least direct gap 1.72 eV, as in HSE06. The coupling narrows r²SCAN's least direct gap by 0.96 eV, to 0.51 eV, which the shift makes 0.76 eV. It narrows r²SCAN's band gap by 0.97 eV, and the same change turns the 1.71 eV in HSE06 into 0.74 eV.", "Some polarisation reaches 1 per μm at 0.78 eV, and at 1.33 eV all of them do, a spread of 0.55 eV. By axis, it is first reached at 0.78 eV across c and 1.33 eV along c.", "Up to 8 eV, the mean ε₂, smoothed by 0.1 eV, has peaks of 15 at 3.3 eV and 12 at 4.8 eV.", "Light of 589 nm lies above the direct gap, so the index there is the real part of a complex one, which we haven't tested and which can change fast with the wavelength. The mean index rises by 0.2852 from 656 to 486 nm, for an Abbe number of 9.4, which doesn't count, since the crystal absorbs at or near those wavelengths.", "Sunlight (AM1.5G) offers 58.1 mA/cm² above the band gap of 0.74 eV, of which a film 500 nm thick on a mirror, with no reflection at its front, absorbs 54.1. With only the radiative loss of a perfect absorber with that gap, a film's efficiency would be 23.0%.", "Without the coupling, by the same functional and shift, absorption would reach 1 per μm at 1.95 eV, which is 0.24 eV above its band gap of 1.71 eV; the spread between polarisations would be 0.18 eV; at 589 nm the absorption would be 1.8 per μm and the index 3.83; a film's efficiency would be 22.2%.", "HSE06's own gap with the coupling is 0.62 eV, where this spectrum takes 0.74."]}, "run_times": {"this_property": ["r²SCAN single point, 2 runs (3 atoms): 5 s (108 k-points) and 6 s (450 k-points) on 4 vCPUs (Intel Xeon).", "r²SCAN single point with band energies, 3 runs (3 atoms, 108 k-points): from 6 s (bands at 42 k-points) to 14 s (bands at 103 k-points) on 4 vCPUs (Intel Xeon), summing to 27 s.", "HSE06 single point with band energies (3 atoms, 196 k-points, bands at 3 k-points): 24 s on 16 vCPUs (AMD EPYC).", "r²SCAN+SOC single point with band energies (3 atoms, 108 k-points, with a search for the band edges over many further k-points): 11 s on 4 vCPUs (Intel Xeon).", "r²SCAN+SOC single point with independent-particle optics (3 atoms, 450 k-points, 28,800-point k-mesh for the optics, 76 bands): 4.1 min on 16 vCPUs (AMD EPYC).", "r²SCAN single point with independent-particle optics (3 atoms, 450 k-points, 28,800-point k-mesh for the optics, 38 bands): 78 s on 16 vCPUs (Intel Xeon).", "r²SCAN single point with independent-particle optics (3 atoms, 240 k-points, 38 bands, k·p interpolation between the k-points): 11 s on 4 vCPUs (AMD EPYC).", "Together these used 97 vCPU-minutes."]}}